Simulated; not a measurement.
{"property": "hyperfine couplings of a paramagnetic defect, as ESR and ENDOR would see them", "host": "β-Ga₂O₃", "formula": "Ga2O3", "defect": "Ca on a site of Ga next to Li on a site of Ga", "symbol": "Ca_Ga–Li_Ga", "charge": 0, "spin_S": "1/2", "lies_on": "site 1 of Ga's 2 kinds (4 O at a mean 1.84 Å in the crystal) and site 2 of Ga's 2 kinds (6 O at a mean 2.00 Å in the crystal)", "method": "Every coupling is calculated by DFT, and not measured, in the plane-wave PAW program VASP 6.6.1 (a patched build), with the tensors as in Szász, Hornos, Marsman and Gali (Phys. Rev. B 88, 075202). Each is under its method's name: the screened hybrid HSE06; DD-PBE0, an unscreened hybrid with a share of 1/ε∞ = 0.265 of exact exchange (with ε∞ from r²SCAN in our DFT code); the meta-GGA r²SCAN; or the GGA PBEsol. With less exact exchange a trapped carrier tends to spread further. The cell has 170 sites, on r²SCAN's lattice from our DFT code, with the Γ point alone, a cutoff of 435 eV and the PAW files Ca_sv_GW, Ga_d_GW, Li_sv_GW and O. The starting structure and the spin came from an earlier search over sites, shapes and spins, in r²SCAN and HSE06 in our DFT code. HSE06 relaxed it at that spin, aiming at forces under 0.05 eV/Å. Each method was then made self-consistent at that one structure and spin, from HSE06's orbitals. The contact term includes VASP's perturbative term for the core's polarisation at O, which VASP finds with a GGA's potential in every method. It leaves out the frozen core's polarisation at Ca and Ga. The calculation is scalar-relativistic, with no spin–orbit coupling, and so has no g shift and no orbital term. It has no vibrations either. Nuclear spins, moments and abundances are from EasySpin's table, after Stone (IAEA INDC(NDS)-0658 and 0650).", "lab_check": "For nuclei other than transition-metal guests' own, the method passed its check against 73 measured couplings of 45 centres: HSE06's median error in a coupling's size was 7%, with 65 within 30%. DD-PBE0's was 7%, r²SCAN's 10% and PBEsol's 19%. HSE06's median error in 16 measured quadrupole couplings' sizes was 8%, and 58 of 71 centres had the point group of their source's model. Signs weren't checked, and many of the measured values were read from abstracts or from others' tables. Another 8 measured centres have no finished calculation.", "known_error": "In tests in HSE06 on a few centres, the largest coupling of the atom with the most spin changed by up to 7% in a cell twice as large (5 centres, in SiC, AlN, Si₃N₄ and HfO₂), by up to 3% with a higher cutoff and finer grids (9 centres), and by under 1% when relaxed further (10). In the first two of those tests, weaker couplings changed by up to 11% and 6%. All of those were at the Γ point. For five more centres in smaller cells of InGaZnO₄, In₂O₃ and ZnO, three of them at a mean-value point, the higher cutoff and finer grids changed none by over 4%. In narrower gaps the spin reaches further, and the errors are larger: for Se⁺ in Si, in PBEsol, 512 sites on a mesh changed the nearest Si's coupling by about 20%, and a weaker one by over a factor of two. Each PAW file was tested on a few small radicals or free ions, against all-electron X2C in PySCF in the same functional, with the coupling's operator by our own code. Each isotope below has VASP's error in a for the worst test with s-like spin, and for the worst with pure p or d spin, whose a comes from polarisation alone, where there was such a test. Those errors are percentages of the all-electron HSE06 value, and a positive one lies on the side away from zero. With p or d spin, much of r²SCAN's and PBEsol's difference from HSE06 in a is this error in the core's treatment, so b and the atoms' spins compare the functionals more fairly. The field gradients weren't tested in that way. Quadrupole couplings of B, Zn, Ga, Ge and In may be somewhat off. Searching 61 defects again, with three times the random moves, found a lower state at 7 of their 183 stable charges (4%).", "definitions": "Couplings are for H = S·A·I, with the state's whole spin S, and include the sign of the isotope's magnetic moment. The isotropic part a is the contact term. The axial part b is half of the dipolar principal value of largest size, so an axial tensor has a + 2b along its axis and a − b across it. At g = 2, 28.0 MHz splits a line by 1 mT. Vzz is the electric field gradient's principal value of largest size, and η is |Vxx − Vyy|/|Vzz|. In the methods other than HSE06, b and Vzz are from the principal values whose axes lie nearest to HSE06's. An atom's spin is the net spin, in electrons, of all the space that is nearer to it than to any other atom, so a vacancy's is shared among its neighbours. The parts by angular momentum are those within its PAW sphere, which misses much of a diffuse orbital and can take in some of a neighbour's. Places are in Å from the defect's middle. They and the axes are in the Cartesian frame of the primitive cell below. A small v is a vacancy.", "notes": ["The quadrupole coupling of Li may be somewhat too large. "], "structure_in_HSE06": {"in_words": "One Li lies between the sites, with 4 O at 1.77 to 2.29 Å. One Ca lies 0.37 Å from a 6-fold site of Ga, with 6 O at 2.15 to 2.44 Å. A 4-fold site of Ga is empty, 1.06 Å from the Li and 2.95 Å from the Ca. Those two atoms are 3.76 Å apart. Of the host's other atoms, these have drawn together: O–O from 2.95 to 1.31 Å. Of the host's other atoms, these have drawn apart: Ga–O from 1.94 to 2.98 Å.", "atoms_as_element_x_y_z_spin": ["Li -0.22 -0.29 -1.51 0.00", "Ca 0.17 0.87 2.04 0.00", "O -0.28 -1.78 -0.30 0.43", "O 0.22 -1.18 0.75 0.53", "O -1.01 1.05 -0.67 0.00", "O 1.50 -0.57 -1.98 0.01", "O -1.98 0.93 2.06 0.00", "O 0.65 2.75 1.08 0.00", "O 2.17 0.89 3.13 0.00", "O -0.38 0.87 -3.48 0.00", "O 0.01 -0.74 3.79 0.00", "O 0.01 2.55 3.80 0.00", "O -0.40 -2.09 -3.40 0.00", "O -2.67 -0.65 -2.52 0.00", "Ga -1.40 -0.61 -3.90 0.00"]}, "spin_on_all_atoms_by_element": {"HSE06": {"Ca": 0.0, "Ga": 0.0, "Li": 0.0, "O": 1.0}, "DD-PBE0": {"Ca": 0.0, "Ga": 0.0, "Li": 0.0, "O": 1.0}, "r²SCAN": {"Ca": 0.0, "Ga": 0.0, "Li": 0.0, "O": 1.0}, "PBEsol": {"Ca": 0.0, "Ga": 0.0, "Li": 0.0, "O": 1.0}}, "isotopes": {"⁷Li": {"I": "3/2", "γ/2π_MHz/T": 16.548, "Q_barn": -0.04, "natural_abundance_percent": 92.41, "tests_on_radicals": {"with s-like spin": {"all_electron_a_in_HSE06_MHz": 385, "VASP's_error_percent": {"HSE06": -5, "r²SCAN": -7, "PBEsol": -4}}}}, "⁴³Ca": {"I": "7/2", "γ/2π_MHz/T": -2.869, "Q_barn": -0.0408, "natural_abundance_percent": 0.135, "tests_on_radicals": {"with s-like spin": {"all_electron_a_in_HSE06_MHz": -299, "VASP's_error_percent": {"HSE06": 2, "r²SCAN": 3, "PBEsol": 3}}, "VASP's_error_in_b_in_HSE06_percent": -3}}, "¹⁷O": {"I": "5/2", "γ/2π_MHz/T": -5.774, "Q_barn": -0.0256, "natural_abundance_percent": 0.038, "tests_on_radicals": {"with s-like spin": {"all_electron_a_in_HSE06_MHz": -275, "VASP's_error_percent": {"HSE06": 3, "r²SCAN": 15, "PBEsol": 6}}, "with pure p spin": {"all_electron_a_in_HSE06_MHz": -58.8, "VASP's_error_percent": {"HSE06": 5, "r²SCAN": 69, "PBEsol": 19}}, "VASP's_error_in_b_in_HSE06_percent": 2}}, "⁶⁹Ga": {"I": "3/2", "γ/2π_MHz/T": 10.248, "Q_barn": 0.171, "natural_abundance_percent": 60.108, "tests_on_radicals": {"with s-like spin": {"all_electron_a_in_HSE06_MHz": 1783, "VASP's_error_percent": {"HSE06": -1, "r²SCAN": -3, "PBEsol": 0}}, "with pure p spin": {"all_electron_a_in_HSE06_MHz": -310, "VASP's_error_percent": {"HSE06": 22, "r²SCAN": 31, "PBEsol": 5}}, "VASP's_error_in_b_in_HSE06_percent": -2}}}, "about_the_shells": "No symmetry was imposed on the runs. The approximate point group has those of the crystal's operations that keep the nearby atoms within 0.07 Å (0.2 Å in a flexible network, if its bonds match), and the main spins and their couplings within 15%, in HSE06 or on a mesh if one was run. Spins and tensors are averaged over it, since the supercell and its k-point often have less symmetry than the defect. Where they split like nuclei by more than that, the group found is too low. A shell is the nuclei of one element that lie about as far from the defect's middle and whose principal values match within about 5% of the largest, by symmetry or by chance. Its values are their mean, and its place, neighbours and axis are those of one of them. Only the defect's own atoms, those with the most spin and the most strongly coupled are given, and none that lies nearly as close to the defect's image in the next cell. The values are for one frozen structure, whose spin can be gathered on fewer atoms than ESR finds. A real centre that hops or tunnels between like distortions shows their average, and one on another of the host's sites may differ.", "approximate_point_group": "C1", "shells": [{"nucleus": "⁷Li", "count": 1, "role": "the defect's own", "place_Å": "-0.22 -0.29 -1.51", "from_the_nearest_atom_with_the_most_spin_Å": 2.47, "neighbours": "4 O at 1.77 to 2.29 Å", "spin_on_each_atom": {"HSE06": -0.001, "DD-PBE0": -0.001, "r²SCAN": -0.002, "PBEsol": -0.001}, "isotropic_a_MHz": {"HSE06": -1.36, "DD-PBE0": -1.37, "PBEsol": -1.43}, "axial_b_MHz": {"HSE06": 2.24, "DD-PBE0": 2.24, "r²SCAN": 2.16, "PBEsol": 2.03}, "principal_values_in_HSE06_MHz": [-3.72, -3.48, 3.12], "axis_of_b_in_HSE06": "0.09 -0.67 0.74", "quadrupole_coupling_eQVzz/h_MHz": {"HSE06": 0.39, "DD-PBE0": 0.39, "r²SCAN": 0.39, "PBEsol": 0.37}, "η_in_HSE06": 0.5}, {"nucleus": "⁴³Ca", "count": 1, "role": "the defect's own", "place_Å": "0.17 0.87 2.04", "from_the_nearest_atom_with_the_most_spin_Å": 2.43, "neighbours": "6 O at 2.15 to 2.44 Å", "spin_on_each_atom": {"HSE06": 0.001, "DD-PBE0": 0.001, "r²SCAN": 0.001, "PBEsol": 0.001}, "isotropic_a_MHz": {"HSE06": 0.96, "DD-PBE0": 0.97, "r²SCAN": 1.19, "PBEsol": 0.85}, "axial_b_MHz": {"HSE06": -0.24, "DD-PBE0": -0.23, "r²SCAN": -0.23, "PBEsol": -0.23}, "principal_values_in_HSE06_MHz": [1.21, 1.18, 0.49], "axis_of_b_in_HSE06": "0.38 0.87 0.32", "quadrupole_coupling_eQVzz/h_MHz": {"HSE06": -5.46, "DD-PBE0": -5.47, "r²SCAN": -5.42, "PBEsol": -5.32}, "η_in_HSE06": 0.42}, {"nucleus": "¹⁷O", "count": 1, "role": "the one with the most spin in HSE06", "place_Å": "0.22 -1.18 0.75", "neighbours": "1 O at 1.31 Å, 1 Ga at 2.18 Å and 1 Ca at 2.43 Å", "spin_on_each_atom": {"HSE06": 0.533, "DD-PBE0": 0.536, "r²SCAN": 0.511, "PBEsol": 0.477}, "spin_in_its_sphere_in_HSE06": {"s": 0.009, "p": 0.439}, "isotropic_a_MHz": {"HSE06": -50.0, "DD-PBE0": -51.2, "r²SCAN": -73.4, "PBEsol": -22.6}, "core's_part_of_a_in_HSE06_MHz": 77.2, "axial_b_MHz": {"HSE06": -93.4, "DD-PBE0": -94.0, "r²SCAN": -89.9, "PBEsol": -80.9}, "principal_values_in_HSE06_MHz": [-237, 45.2, 41.7], "axis_of_b_in_HSE06": "0.92 -0.03 -0.39", "quadrupole_coupling_eQVzz/h_MHz": {"HSE06": 15.5, "DD-PBE0": 15.5, "r²SCAN": 15.1, "PBEsol": 14.0}, "η_in_HSE06": 0.85}, {"nucleus": "¹⁷O", "count": 1, "place_Å": "-0.28 -1.78 -0.30", "from_the_nearest_atom_with_the_most_spin_Å": 1.31, "neighbours": "1 O at 1.31 Å, 1 Li at 1.92 Å and 1 Ga at 2.00 Å", "spin_on_each_atom": {"HSE06": 0.425, "DD-PBE0": 0.425, "r²SCAN": 0.417, "PBEsol": 0.403}, "spin_in_its_sphere_in_HSE06": {"s": 0.008, "p": 0.35}, "isotropic_a_MHz": {"HSE06": -40.9, "DD-PBE0": -42.1, "r²SCAN": -58.9, "PBEsol": -18.0}, "core's_part_of_a_in_HSE06_MHz": 62.8, "axial_b_MHz": {"HSE06": -76.7, "DD-PBE0": -76.9, "r²SCAN": -74.9, "PBEsol": -69.5}, "principal_values_in_HSE06_MHz": [-194, 38.1, 33.5], "axis_of_b_in_HSE06": "0.92 0.02 -0.40", "quadrupole_coupling_eQVzz/h_MHz": {"HSE06": -14.3, "DD-PBE0": -14.3, "r²SCAN": -14.4, "PBEsol": -13.7}, "η_in_HSE06": 0.74}, {"nucleus": "⁶⁹Ga", "count": 1, "place_Å": "0.28 -3.71 -0.39", "from_the_nearest_atom_with_the_most_spin_Å": 2.77, "neighbours": "4 O at 1.79 to 2.00 Å", "spin_on_each_atom": {"HSE06": -0.002, "DD-PBE0": -0.002, "r²SCAN": -0.002, "PBEsol": -0.001}, "spin_in_its_sphere_in_HSE06": {"s": -0.002, "p": -0.003, "d": 0.002}, "isotropic_a_MHz": {"HSE06": -27.3, "DD-PBE0": -26.9, "r²SCAN": -35.2, "PBEsol": -28.6}, "axial_b_MHz": {"HSE06": 1.43, "DD-PBE0": 1.43, "r²SCAN": 1.45, "PBEsol": 1.53}, "principal_values_in_HSE06_MHz": [-30.1, -27.4, -24.4], "quadrupole_coupling_eQVzz/h_MHz": {"HSE06": 59.2, "DD-PBE0": 59.4, "r²SCAN": 56.5, "PBEsol": 55.1}, "η_in_HSE06": 0.73}, {"nucleus": "⁶⁹Ga", "count": 1, "place_Å": "0.10 -2.31 2.62", "from_the_nearest_atom_with_the_most_spin_Å": 2.18, "neighbours": "6 O at 1.92 to 2.18 Å", "spin_on_each_atom": {"HSE06": -0.001, "DD-PBE0": -0.001, "r²SCAN": -0.001, "PBEsol": 0.0}, "spin_in_its_sphere_in_HSE06": {"s": -0.001, "p": -0.001, "d": 0.001}, "isotropic_a_MHz": {"HSE06": -15.9, "DD-PBE0": -15.8, "r²SCAN": -18.6, "PBEsol": -14.7}, "axial_b_MHz": {"HSE06": 0.95, "DD-PBE0": 0.96, "r²SCAN": 0.69, "PBEsol": 0.91}, "principal_values_in_HSE06_MHz": [-16.9, -16.9, -14.0], "axis_of_b_in_HSE06": "-0.03 -0.48 0.88", "quadrupole_coupling_eQVzz/h_MHz": {"HSE06": 18.9, "DD-PBE0": 19.1, "r²SCAN": 17.7, "PBEsol": 16.6}, "η_in_HSE06": 0.52}, {"nucleus": "¹⁷O", "count": 1, "place_Å": "-1.76 -2.12 2.10", "from_the_nearest_atom_with_the_most_spin_Å": 2.57, "neighbours": "3 Ga at 1.84 to 1.94 Å", "spin_on_each_atom": {"HSE06": 0.012, "DD-PBE0": 0.011, "r²SCAN": 0.015, "PBEsol": 0.019}, "spin_in_its_sphere_in_HSE06": {"s": 0.001, "p": 0.01}, "isotropic_a_MHz": {"HSE06": -3.53, "DD-PBE0": -3.44, "r²SCAN": -4.94, "PBEsol": -4.93}, "core's_part_of_a_in_HSE06_MHz": 1.52, "axial_b_MHz": {"HSE06": -2.41, "DD-PBE0": -2.36, "r²SCAN": -3.03, "PBEsol": -3.33}, "principal_values_in_HSE06_MHz": [-8.36, -1.18, -1.06], "axis_of_b_in_HSE06": "0.83 0.51 -0.22", "quadrupole_coupling_eQVzz/h_MHz": {"HSE06": 7.04, "DD-PBE0": 7.03, "r²SCAN": 6.9, "PBEsol": 6.91}, "η_in_HSE06": 0.16}, {"nucleus": "⁶⁹Ga", "count": 1, "place_Å": "-3.10 -2.09 -1.20", "from_the_nearest_atom_with_the_most_spin_Å": 3.95, "neighbours": "5 O at 1.87 to 2.04 Å", "spin_on_each_atom": {"HSE06": 0.001, "DD-PBE0": 0.001, "r²SCAN": 0.001, "PBEsol": 0.001}, "isotropic_a_MHz": {"HSE06": -6.06, "DD-PBE0": -6.05, "r²SCAN": -6.84, "PBEsol": -5.1}, "axial_b_MHz": {"HSE06": 0.48, "DD-PBE0": 0.48, "r²SCAN": 0.41, "PBEsol": 0.47}, "principal_values_in_HSE06_MHz": [-6.57, -6.51, -5.11], "axis_of_b_in_HSE06": "0.95 0.13 0.30", "quadrupole_coupling_eQVzz/h_MHz": {"HSE06": 28.3, "DD-PBE0": 28.5, "r²SCAN": 26.8, "PBEsol": 26.0}, "η_in_HSE06": 0.33}], "agreement_between_methods": {"about": "Each is against HSE06. The overlap is 1 − Σ|s − s′|/Σ(|s| + |s′|) over all atoms, and is 1 where their spins are the same. The counts and the mean are over the shells above that have a principal value of 5 MHz or more in HSE06, and the mean is of the changes' sizes, in the principal value whose axis lies nearest to that of HSE06's largest. DD-PBE0 has nearly HSE06's share of exact exchange in this host, so their agreement is little test.", "DD-PBE0": {"overlap_of_the_atoms'_spins": 1.0, "shells_with_the_same_sign_of_a": "6 of 6", "same_strongest_shell": true, "mean_change_in_the_largest_principal_value_percent": 1}, "r²SCAN": {"overlap_of_the_atoms'_spins": 0.97, "shells_with_the_same_sign_of_a": "6 of 6", "same_strongest_shell": true, "mean_change_in_the_largest_principal_value_percent": 17}, "PBEsol": {"overlap_of_the_atoms'_spins": 0.92, "shells_with_the_same_sign_of_a": "6 of 6", "same_strongest_shell": true, "mean_change_in_the_largest_principal_value_percent": 18}}, "host_crystal": {"space_group": "C2/m", "primitive_cell_Å": ["0.0000 3.0398 0.0000", "-1.3888 0.0000 5.6410", "6.1283 -1.5199 0.0022"], "supercell_matrix": [[-2, -2, -1], [-4, 1, 0], [1, -1, -2]], "nearest_image_Å": 12.6}, "run_times": ["a rough start in PBEsol or PBEsol+U, an HSE06 relaxation, and the couplings in HSE06 and then in the three other methods, in VASP (170 atoms): 8,640 s on 32 vCPUs (Intel Xeon)."]}